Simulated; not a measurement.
{"formula": "C5H4N2O3S2", "space_group": "P-1", "property": "refractive index and optical absorption", "method": {"name": "r²SCAN+rVV10 by independent particles, moved to HSE06's gap, without excitons, local fields, phonons or spin–orbit coupling", "program": "dft", "known_error": "In our tests on three crystals of molecules or rare-gas atoms the refractive index was 6 to 9% too high, partly because their relaxed cells are denser than the measured ones."}, "notes": ["Local fields, which are strong in a molecule or a molecular ion, would lower the index most along its bonds, and can halve the birefringence, though they hardly changed a carbonate's.", "The onsets rest on HSE06's gap, which is too narrow in such crystals, and leave out excitons, which lower a real edge and so take back much of that error, or reverse it. In our two tests, that gap lay 0.3 and 0.4 eV above the measured edge of absorption.", "Coordinates of k are in the reciprocal axes of the conventional cell.", "The remaining notes are on the crystal's structure and ground state.", "In a crystal of molecules, the gap in r²SCAN+rVV10 was typically 35 to 45% narrower than by G₀W₀ in our tests."], "structure": {"cell": {"a": 5.737, "b": 7.32, "c": 8.914, "alpha": 103.13, "beta": 101.35, "gamma": 104.05}, "sites": [["C", "2i", 0.0037, 0.2694, 0.1409], ["C", "2i", 0.014, 0.5382, 0.7662], ["C", "2i", 0.1105, 0.6548, 0.2567], ["C", "2i", 0.2286, 0.3403, 0.5817], ["C", "2i", 0.3239, 0.7435, 0.1962], ["H", "2i", 0.1733, 0.1336, -0.008], ["H", "2i", 0.2862, 0.3961, 0.0558], ["H", "2i", 0.3728, 0.0296, 0.3332], ["H", "2i", 0.4323, -0.0015, 0.7912], ["O", "2i", 0.1469, 0.8832, 0.8542], ["O", "2i", 0.3561, 0.2884, 0.4965], ["O", "2i", 0.4052, 0.6432, 0.1], ["N", "2i", 0.1692, 0.2665, 0.0572], ["N", "2i", 0.4235, 0.9395, 0.25], ["S", "2i", 0.0025, 0.8253, 0.3698], ["S", "2i", 0.2551, 0.5857, 0.6754]], "relaxed_in": "r²SCAN+rVV10", "starting_structure": "a measured one from the Crystallography Open Database"}, "values": {"refractive_index_at_long_wavelengths": 1.96, "electronic_permittivity": 3.84, "refractive_index_at_589_nm": 2.04, "refractive_index_at_589_nm_by_polarisation": {"at 45° from c": 1.6, "at 37° from a": 2.19, "at 30° from b": 2.28}, "birefringence_at_long_wavelengths": 0.571, "birefringence_at_589_nm": 0.68, "abbe_number": 14, "onset_of_direct_absorption_at_1_per_μm_eV": 3.37, "onset_above_band_gap_eV": 0.32, "onset_of_direct_absorption_at_10_per_μm_eV": 3.63, "direct_absorption_at_589_nm_per_μm": 0, "efficiency_of_an_ideal_solar_cell_0.5_μm_thick_by_direct_absorption_percent": 1.8}, "ground_state": {"method": "r²SCAN+rVV10", "program": "dft", "energy_above_hull_meV_per_atom": 160, "magnetic_order": "none"}, "notes_on_the_results": {"notes": ["Every transition is moved up by 0.76 eV, which makes the least direct gap 3.27 eV, as in HSE06. The band gap in HSE06 is 3.04 eV, and without phonons nothing is absorbed between the two.", "The transition across r²SCAN+rVV10's least direct gap, at the zone-boundary point k = (0, 0.5, −0.5), is forbidden or nearly so: its Kane energy 2|p|²/m is under 0.01 eV. The first transition at that point whose mean Kane energy is 1 eV or more lies 1.57 eV higher.", "Some polarisation reaches 1 per μm at 3.30 eV, and at 3.73 eV all of them do, a spread of 0.42 eV. The first polarisation lies at 26° from b and the last at 25° from c, 78° apart.", "Up to 10 eV, the mean ε₂, smoothed by 0.1 eV, has 5 peaks, of which the lowest in energy and the most prominent are 3.9 at 3.8 eV, 3.6 at 4.9 eV, 3.2 at 6.6 eV and 3.4 at 9.2 eV.", "Sunlight (AM1.5G) offers 1.6 mA/cm² above the band gap of 3.04 eV, of which a film 500 nm thick on a mirror, with no reflection at its front, absorbs 0.7 by direct transitions. With only the radiative loss of a perfect absorber with that gap, a film's efficiency would be 1.8%.", "The remaining notes are on the crystal's structure and ground state.", "Its volume ends 6% smaller than in the measured structure from which it began. The calculation leaves out thermal and zero-point expansion."]}, "run_times": {"this_property": ["HSE06 single point with band energies (32 atoms, 36 k-points, bands at 6 k-points): 35 s on 16 vCPUs (AMD EPYC).", "r²SCAN+rVV10 single point with independent-particle optics (32 atoms, 60 k-points, 145 bands, k·p interpolation between the k-points): 28 s on 16 vCPUs (AMD EPYC).", "r²SCAN+rVV10 single point with independent-particle optics (32 atoms, 60 k-points, 1 k-point for the optics, 46 empty bands): 23 s on 16 vCPUs (Intel Xeon).", "Together these used 23 vCPU-minutes."]}}